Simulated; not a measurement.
{"formula": "Cu2CdGeTe2Se2", "space_group": "C2", "property": "lattice thermal conductivity", "of": {"temperature_K": 600}, "method": {"name": "the phonons' Boltzmann equation with three-phonon, four-phonon and isotope scattering, and wave-like tunnelling between branches, on forces from r²SCAN+rVV10", "program": "The DFT code, phono3py 4.13 and FourPhonon 1.3, with our own scripts for the force constants", "known_error": "In our tests near 300 K, some in PBEsol, crystals that were too anharmonic for this method or had imaginary modes came out at 0.3 to 4 times the measured value."}, "notes": ["Te and Se are ordered here on sites with like surroundings, over which a real sample may mix them at random. The conductivity is the ordered model's. Scattering by disorder is left out, so the disordered alloy's may be several times lower, above all where it mixes unlike masses.", "Wavevectors q are in the reciprocal axes of the conventional cell.", "The values leave out spin–orbit coupling.", "The remaining notes are on the crystal's structure and ground state.", "The ground state's two gaps alone don't show whether spin–orbit coupling has inverted the bands.", "r²SCAN+rVV10 puts Cu's and Ag's filled d levels too high, so such a compound's gap is typically 0.6 to 1.1 eV too narrow, and can close."], "caution": "Some of these results are doubtful; see the notes after them.", "structure": {"cell": {"a": 12.835, "b": 5.953, "c": 5.943, "beta": 116.65}, "sites": [["Cu", "4c", 0.2498, 0, 0.2764], ["Cd", "2a", 0, 0.4912, 0], ["Ge", "2b", 0, 0.0285, 0.5], ["Te", "4c", 0.1401, 0.7749, 0.8708], ["Se", "4c", 0.1336, 0.2421, 0.3976]], "relaxed_in": "r²SCAN+rVV10", "starting_structure": "a calculated one from the Open Quantum Materials Database"}, "values": {"conductivity_W_per_m_K": null}, "ground_state": {"method": "r²SCAN+rVV10", "program": "dft", "energy_above_hull_meV_per_atom": 21, "magnetic_order": "none"}, "notes_on_the_results": {"notes": ["The conductivity isn't settled, since in displacements as large as thermal motion's at 600 K the cubic forces are 31.5% of the harmonic ones, and we trust force constants of the lattice at rest only up to 30%. Its phonons' widths are on average 6.1% of their frequencies. The fitted force constants give no imaginary phonon.", "The solution itself came to 1.69 W/(m K), as a mean over directions. That and the figures below may be far off, and count as no values. In our tests, crystals that were too anharmonic mostly came out at 0.4 to 0.9 times their measured conductivities, but CuI at 4 times. The force constants were fitted to the forces in 178 randomly displaced supercells, without the long-range forces of Born charges, for which the crystal's gap in r²SCAN+rVV10 is too narrow.", "By direction, the solution came to 1.64 W/(m K) along a, 1.75 along b and 1.79 along c, and its principal values are 1.52, 1.75 and 1.81. The lowest lies 14° from the normal to b and c.", "The heat capacity is 1.62 MJ/(m³ K). In displacements as large as classical thermal motion's, the cubic forces are 32% of the harmonic ones. The strongest bonds set that figure, which says little of a loosely held atom. Over all the modes, most of which carry little heat, the phonons' widths are on average 6.1% of their frequencies, and would be 3.7% without four-phonon scattering. Four-phonon collisions make 26% of the scattering of those that carry the heat.", "Half of the heat is carried by phonons below 25 cm⁻¹, and nine tenths below 76, in a spectrum that reaches 259 and whose widest gap runs from 201 to 223. Half is carried by free paths of over 49 nm, in modes that hold 0.42% of the heat capacity. Half is carried by phonons that are faster than 2.0 km/s, and half by those that live longer than 21 ps. These medians follow whichever modes still carry the heat, so more scattering can raise them.", "By frequency, in steps of 10 cm⁻¹ from zero, the shares of the heat are 4, 26, 26, 18, 7, 4, 3, 2, 2 and 3%, with 5% above 100. By branch, counted from the lowest at each wavevector, the first 6 carry 31, 28, 21, 2, 3 and 2%, and the other 18 together 13%.", "These are the 8 modes with the largest shares of the heat on this mesh of 1,210 wavevectors, each with its number of equivalent wavevectors, its frequency, speed and lifetime, and their joint share: branch 3 at q = (1/5, 0, 0), ×2, 21 cm⁻¹, 3.5 km/s, 65 ps, 3.2%; branch 3 at q = (0, 1/11, 0), ×2, 19 cm⁻¹, 3.7 km/s, 62 ps, 3.2%; branch 3 at q = (1/5, 0, −1/11), ×2, 24 cm⁻¹, 3.8 km/s, 52 ps, 3.1%; branch 3 at q = (0, 0, 1/11), ×2, 22 cm⁻¹, 3.8 km/s, 46 ps, 2.7%; branch 1 at q = (0, 1/11, 0), ×2, 11 cm⁻¹, 2.2 km/s, 120 ps, 2.3%; branch 1 at q = (0, 0, 1/11), ×2, 10 cm⁻¹, 2.1 km/s, 110 ps, 2.0%; branch 1 at q = (1/5, 0, −1/11), ×2, 10 cm⁻¹, 1.9 km/s, 130 ps, 1.9%; branch 3 at q = (0, 1/11, 1/11), ×4, 31 cm⁻¹, 3.9 km/s, 19 ps, 1.9%. The modes nearest Γ also stand for the longer waves that the mesh misses, so their shares, and those of the lowest frequencies, depend on the mesh. The four-phonon rates are sampled at random, so the lifetime and share of a mode that is scattered mostly that way can be far off.", "It would be 36% higher without four-phonon scattering, the same with one isotope of each element, and 1% lower by relaxation times, which treat every collision as resisting the flow. Tunnelling between modes gives 8% of it, or 0.13 W/(m K), which is left out of the shares of the heat above. Our own correction for the longest sound waves, which phono3py's mesh samples poorly, gives 15% of the conductivity. In grains of 100 nm, whose walls scatter every phonon, it is 1.11 W/(m K), or 66% as much. Of the heat in those grains, tunnelling aside, half is carried below 34 cm⁻¹ and nine tenths below 93, and the lowest three branches carry 70%. With the bulk crystal's tunnelling, the conductivity within such a grain is 1.03 W/(m K) along a, 1.18 along b and 1.19 along c. Tunnelling isn't calculated again for the mean values without four-phonon scattering, with one isotope of each element and in grains, but is held at 0.13 W/(m K).", "By the fitted force constants, the lowest optical mode at Γ is 44 cm⁻¹, with 31% of its kinetic energy on Cd, 29% on Te, 24% on Cu and 15% on Se; and the lowest mode of the waves that double the cell, at q = (1/2, 1/2, 1/2), is 37 cm⁻¹, with 34% of its kinetic energy on Te, 23% on Cd, 19% on Cu and 17% on Se. Under 40 cm⁻¹ the fit can be off by tens of cm⁻¹, and can hide a weak instability.", "At 600 K its phonons are strongly damped. Heat then also shifts their frequencies, which is left out, and can change the value by a third or more.", "A separate calculation of its harmonic spectrum, by frozen waves, found no imaginary mode at its own wavevectors."]}, "run_times": {"this_property": ["Drawing of randomly displaced supercells: 2 s on 4 vCPUs (AMD EPYC).", "r²SCAN+rVV10 single point, 182 runs: from 19 s (32 atoms, 20 k-points) to 98 s (40 atoms, 4×4×4 k-mesh) on 16 vCPUs, summing to 1.9 h.", "phono3py and FourPhonon, phonon Boltzmann transport with three-phonon scattering and randomly sampled four-phonon processes, after a fit of force constants to given forces (8 atoms, 1,210 three-phonon q-points): 5.5 min on 16 vCPUs (AMD EPYC).", "Together these used 32 vCPU-hours."]}}